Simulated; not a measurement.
{"formula": "Ta6PtSb", "space_group": "Pm-3", "property": "orbital make-up of the electronic states", "method": {"name": "r²SCAN, with Löwdin's projections of the states", "program": "our DFT code", "known_error": "In our tests on 61 crystals, our DFT code and VASP agreed within 0.05 eV on a centre and 1 point on a share nine times in ten, but another choice of orbitals often changes a share by 10 to 60% of itself, and typically moves a centre by 0.1 eV, or by 0.3 for an early metal's d and 0.7 for a metal's p."}, "notes": ["Our DFT code projects the states on free atoms' orbitals, made orthogonal by Löwdin's method, and our own script averages over energy, so counts and shares are approximate.", "A shell's centre is the mean energy of the middle 80% of its filled states, over all its element's atoms, and its marks are the means around their 10% and 90% points. Its count includes its share of the bonds, so a formally empty shell has one too.", "Energies are from the Fermi level, and states are counted down to −12 eV, or −17 for Ta 5d, Sb 5s and Sb 5p. A shell may have gaps between its marks, so its centre is a mean and needn't be a level. Weight in a distant band can pull a mark far out, and the centre too.", "Densities of states are of both spins, and are converged to about 5%, except beside narrow peaks and in dips. Those at the Fermi level are averaged over about 0.1 eV, so beside a steep edge they take in its tail.", "The rest of the states lies in shells that aren't named, such as most elements' outer s, or in no orbital, as between the atoms. Most metals' empty p shells aren't projected on, so their neighbours' counts and shares take in part of that weight.", "These states are calculated without spin–orbit coupling, which would split Pt 5d, Sb 5p and Ta 5d."], "caution": "The crystal's structure or ground state is in some doubt; see the notes after the results.", "structure": {"cell": {"a": 5.224}, "sites": [["Ta", "6f", 0.2473, 0, 0.5], ["Pt", "1a", 0, 0, 0], ["Sb", "1b", 0.5, 0.5, 0.5]], "relaxed_in": "r²SCAN", "starting_structure": "a calculated one, made by putting other elements into a structure from the Materials Project or the Crystallography Open Database and relaxing it with the learned potential PET-OMat"}, "values": {"filled_shells": {"Ta 5d": {"electrons_per_atom": 4.1, "centre_eV": -2.36, "lower_mark_eV": -5.3, "upper_mark_eV": -0.4}, "Pt 5d": {"electrons_per_atom": 8.7, "centre_eV": -4.34, "lower_mark_eV": -5.3, "upper_mark_eV": -2.2}, "Sb 5s": {"electrons_per_atom": 1.4, "centre_eV": -11.24, "lower_mark_eV": -11.8, "upper_mark_eV": -6.4}, "Sb 5p": {"electrons_per_atom": 3.4, "centre_eV": -4.96, "lower_mark_eV": -6.8, "upper_mark_eV": -2.0}}, "states_at_the_fermi_level_per_eV_per_atom": 1.21, "mean_states_per_eV_per_atom_in_ranges_from_the_fermi_level": {"−1.5 to 0 eV": 0.77, "−0.3 to 0 eV": 1.08, "0 to 0.3 eV": 1.14, "0 to 1.5 eV": 0.56}, "shares_at_the_fermi_level_percent": {"Ta 5d": 82, "Pt 5d": 7, "Sb 5p": 2, "the rest": 9}, "states_at_the_fermi_level_per_eV_per_atom_of_its_element": {"Ta 5d": 1.32, "Pt 5d": 0.68, "Sb 5s": 0.018, "Sb 5p": 0.19}}, "ground_state": {"method": "r²SCAN", "program": "our DFT code", "energy_above_hull_meV_per_atom": 76, "magnetic_order": "ferromagnetic", "kind_of_order_is_decided_in_this_method": false}, "notes_on_the_results": {"notes": ["Within 1.5 eV of the Fermi level the density of states, per eV and atom and averaged over about 0.1 eV, is highest (1.27) at +0.10 eV. It stays above half of that from −0.47 to +0.38 eV. Within 1.5 eV of the Fermi level it is lowest (0.34) at +0.90 eV.", "The remaining notes are on the crystal's structure and ground state.", "The magnetic order is undecided, since the lowest states are too close to rank with confidence. DFT often gives a metal weak moments that the real one lacks, so this one's may not be real."]}, "run_times": {"this_property": ["Our DFT code, r²SCAN single point with density of states, 2 runs (8 atoms, 13×13×13 k-mesh for the density of states, spin-polarised): 34 s (7×7×7 k-mesh) and 81 s (10×10×10 k-mesh) on 16 vCPUs (Intel Xeon)."]}}